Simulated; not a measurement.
{"film": "amorphous InGaZnO₄ of low density (5.24 g/cm³)", "defect": "an oxygen vacancy", "method": "Plane-wave PAW DFT in VASP 6.6.1, with the potentials In_d, Ga_d_GW, Zn, O and H, at 450 eV, in a periodic amorphous cell of about 72 metal atoms, made self-consistent at the one k-point (¼, ¼, ¼). Each run begins with a rough one in PBEsol, which in a charged cell gives a BRMIX warning, as it starts from neutral atoms. Every run is a single point at a structure that r²SCAN relaxed in our DFT code, in a cell that a learned potential had quenched. A defect's structure is a minimum from a search about one site. It needn't be the lowest there, nor its charge the stable one. The cell has one defect for about 100 O, and a uniform background cancels any charge. Its O are matched to the perfect film's by the least movement, which also names any vacant site, and a distance from the defect is from the nearest of that site and its H. r²SCAN and LAK are meta-GGAs, and HSE06 is a screened hybrid. A hyperfine coupling, as ESR or ENDOR sees it, is between the cell's one unpaired electron and a nucleus, with the atoms at rest, scalar relativity and no spin–orbit coupling. It has an isotropic (Fermi contact) part and a dipolar one, and its principal values include both. The core's polarisation is included for O, and left out for the metals. The nuclear g-factors are 5.586 for ¹H, −0.758 for ¹⁷O, 1.231 for ¹¹⁵In, 1.344 for ⁶⁹Ga and 0.350 for ⁶⁷Zn, from PySCF's table. An atom's spin is that within its own sphere, so the atoms' spins add up to less than one, and H's small sphere holds only about 37% of a neutral H atom's. The spread is the share of the atoms over which the spin lies, by the participation ratio of their spins' sizes. The pattern's standard deviation is that in field of all the ESR lines together, resolved splittings included, from the couplings of all the cell's In, Ga and H, taken as those isotopes, over all directions, at a g of 2 and in a much greater field. It isn't one line's width, and where one nucleus gives most of it, ESR may see separate lines. In, Ga and Zn count as bonded to O within 2.65, 2.35 and 2.5 Å, and to H within 2.45, 2.2 and 2.25, and H to O within 1.3.", "film's_making": "The film is modelled by 8 cubic, periodic and stoichiometric cells of 168 atoms, with no surface and no hydrogen of their own. A learned potential cooled each from a melt, at 10 K/ps from 1,900 to 700 K, in a swollen box that it then released, which left it less dense, with wider voids. r²SCAN relaxed the cells to zero pressure, though a cube keeps a shear stress of about 1 GPa, and aged them: it put a vacancy (neutral, and +2) or a proton at each O, or a hydride beside each metal atom, relaxed, undid that and relaxed again, and kept any form that was over 0.04 eV lower with no O–O or metal–metal bond. A wider search can still find lower ones. A sputtered or ALD film isn't made so, and its structure may differ.", "known_errors": "Such a form is almost never the stable one, and many sites have none. Of about 2,100, 99% lay over the mean of the two neighbouring charges in HSE06, and a neutral H atom by 1.7 to 3.2 eV. In eight small radicals in r²SCAN, each element's largest principal values were on average within 3% of those of PySCF with all electrons. In another, whose spin lies in a p orbital of O, r²SCAN's isotropic part there was 50% too large, and HSE06's 4%. At a Zn with spin in its d shell, the core's term that is left out can exceed the isotropic coupling. In six defects' cells in r²SCAN, four k-points moved the largest isotropic coupling by at most 3%, though in three the gap closed, so a larger cell, which wasn't tried, might not hold the electron so. LAK's and HSE06's values are at r²SCAN's structure, and would differ at their own. No second code has repeated a film.", "lab_check": "Against the largest principal values at ten nuclei, of interstitial Zn in ZnSe, H in CaF₂, muonium in MgO and the radicals ZnH, GaO and InO, HSE06's median miss was 5%, with eight within 30%, which passes our bars of 15% and three quarters. r²SCAN's was 5%, and LAK's 6%. But the only Ga and In among them, in GaO and InO, were 46 and 68% too small in HSE06, 30 and 44% in r²SCAN, and 10 and 12% in LAK. We found no measured coupling of a vacancy, or in a film.", "series": "Hyperfine couplings: oxygen vacancies in amorphous InGaZnO₄ of low density (5.24 g/cm³)", "cell": {"name": "cell 3, site 140, from a later search", "atoms_with_no_defect": "In24 Ga24 Zn24 O96", "side_Å": 13.47, "film's_density_g/cm³": 5.24}, "charge": "+1", "metals_about_the_vacant_site_in_the_perfect_film": "Ga2Zn", "atoms_within_4_Å_of_the_defect_or_described_below,_by_their_numbers_in_this_cell,_xyz_in_Å": "the vacant site: 0.00 0.00 0.00; Ga 34: -0.96 0.71 1.28; Zn 70: 1.70 1.13 -0.34; O 158: 2.28 -0.13 1.05; Ga 46: 1.70 -1.90 0.81; O 133: -1.63 -0.88 1.99; O 159: 1.56 -2.31 -0.91; O 105: 2.05 0.51 -2.10; O 117: 0.25 1.48 2.61; Zn 49: 1.35 -1.17 -2.49; O 140: -2.35 1.92 1.35; O 93: 1.64 2.90 0.15; O 144: 0.78 -2.51 2.25; Zn 51: 1.97 0.49 2.99; Ga 40: -2.65 -0.52 3.48; Ga 44: -0.51 1.88 4.29; In 17: 4.48 -0.81 1.28", "electrons": "one more than O²⁻, OH⁻, H⁻ and H₂ need", "spin's_spread": {"r²SCAN": 0.027, "LAK": 0.028, "HSE06": 0.023}, "atom_with_the_most_spin_in_its_sphere": {"r²SCAN": "Ga 34", "LAK": "Ga 34", "HSE06": "Ga 34"}, "nuclei,_which_are_any_H_and_the_atoms_with_the_most_spin_or_contact_density": [{"nucleus": "⁶⁹Ga of atom 34", "neighbours": "O at 1.84, 1.87 and 1.96 Å; nearest metal Ga at 3.03 Å", "from_the_defect_Å": 1.75, "in_the_perfect_film": "O at 1.82, 1.82, 1.85 and 1.95 Å; nearest metal Ga at 3.03 Å", "moved_from_there_Å": 0.13, "spin_in_s,_p_and_d": {"r²SCAN": "0.140 0.121 0.002", "LAK": "0.140 0.115 0.000", "HSE06": "0.145 0.124 0.005"}, "isotropic_coupling_MHz": {"r²SCAN": 2705, "LAK": 2768, "HSE06": 2788}, "principal_values_MHz": {"r²SCAN": [2629, 2630, 2856], "LAK": [2690, 2690, 2925], "HSE06": [2709, 2710, 2946]}}, {"nucleus": "¹⁷O of atom 140", "neighbours_(and_how_many_O_each_metal_has)": "Ga at 1.84 Å (3 O), Ga at 1.85 Å (4 O), Zn at 2.13 Å (4 O)", "from_the_defect_Å": 3.32, "in_the_perfect_film": "Ga at 1.82 Å (4 O), Ga at 1.84 Å (4 O), Zn at 2.14 Å (4 O)", "moved_from_there_Å": 0.09, "spin_in_s,_p_and_d": {"r²SCAN": "0.005 0.050 0.000", "LAK": "0.005 0.056 0.000", "HSE06": "0.005 0.049 0.000"}, "isotropic_coupling_MHz": {"r²SCAN": -43.3, "LAK": -46.0, "HSE06": -42.7}, "principal_values_MHz": {"r²SCAN": [-32.8, -33.2, -63.9], "LAK": [-35.3, -35.6, -67.2], "HSE06": [-32.3, -32.8, -62.9]}}, {"nucleus": "¹⁷O of atom 133", "neighbours_(and_how_many_O_each_metal_has)": "Ga at 1.83 Å (4 O), Ga at 1.87 Å (3 O), In at 2.34 Å (5 O)", "from_the_defect_Å": 2.72, "in_the_perfect_film": "Ga at 1.82 Å (4 O), Ga at 1.85 Å (4 O), In at 2.29 Å (5 O)", "moved_from_there_Å": 0.13, "spin_in_s,_p_and_d": {"r²SCAN": "0.007 0.042 0.000", "LAK": "0.008 0.047 0.000", "HSE06": "0.008 0.042 0.000"}, "isotropic_coupling_MHz": {"r²SCAN": -68.1, "LAK": -71.0, "HSE06": -67.1}, "principal_values_MHz": {"r²SCAN": [-59.0, -59.6, -85.7], "LAK": [-62.3, -62.4, -88.4], "HSE06": [-58.0, -58.6, -84.8]}}, {"nucleus": "⁶⁷Zn of atom 70", "neighbours": "O at 1.84, 1.90 and 1.97 Å; nearest metal Ga at 3.14 Å", "from_the_defect_Å": 2.07, "in_the_perfect_film": "O at 1.86, 1.93, 2.03 and 2.12 Å; nearest metal Ga at 2.77 Å", "moved_from_there_Å": 0.06, "spin_in_s,_p_and_d": {"r²SCAN": "0.002 0.011 0.014", "LAK": "0.000 0.010 0.015", "HSE06": "0.003 0.012 0.011"}, "isotropic_coupling_MHz": {"r²SCAN": 6.2, "LAK": -1.9, "HSE06": 11.4}, "principal_values_MHz": {"r²SCAN": [1.5, 3.2, 13.9], "LAK": [-5.1, 6.4, -6.8], "HSE06": [7.0, 8.2, 19.0]}}, {"nucleus": "⁶⁹Ga of atom 40", "neighbours": "O at 1.80, 1.83, 1.85 and 1.86 Å; nearest metal In at 2.98 Å", "from_the_defect_Å": 4.4, "in_the_perfect_film": "O at 1.79, 1.82, 1.84 and 1.86 Å; nearest metal In at 2.99 Å", "moved_from_there_Å": 0.12, "spin_in_s,_p_and_d": {"r²SCAN": "0.003 0.003 0.001", "LAK": "0.003 0.003 0.001", "HSE06": "0.003 0.003 0.001"}, "isotropic_coupling_MHz": {"r²SCAN": 66.7, "LAK": 64.6, "HSE06": 56.6}, "principal_values_MHz": {"r²SCAN": [64.1, 64.4, 71.7], "LAK": [61.6, 61.9, 70.3], "HSE06": [54.0, 54.3, 61.5]}}, {"nucleus": "⁶⁹Ga of atom 44", "neighbours": "O at 1.82, 1.83, 1.85 and 1.89 Å; nearest metal Zn at 3.13 Å", "from_the_defect_Å": 4.71, "in_the_perfect_film": "O at 1.81, 1.84, 1.85 and 1.88 Å; nearest metal Zn at 3.15 Å", "moved_from_there_Å": 0.04, "spin_in_s,_p_and_d": {"r²SCAN": "0.003 0.003 0.001", "LAK": "0.003 0.003 0.001", "HSE06": "0.003 0.003 0.001"}, "isotropic_coupling_MHz": {"r²SCAN": 62.4, "LAK": 56.9, "HSE06": 54.6}, "principal_values_MHz": {"r²SCAN": [59.6, 60.2, 67.3], "LAK": [54.0, 54.5, 62.0], "HSE06": [51.9, 52.3, 59.5]}}, {"nucleus": "¹¹⁵In of atom 17", "neighbours": "O at 2.02, 2.06, 2.14, 2.18 and 2.31 Å; nearest metal Ga at 3.02 Å", "from_the_defect_Å": 4.73, "in_the_perfect_film": "O at 2.01, 2.05, 2.15, 2.16 and 2.23 Å; nearest metal Zn at 3.07 Å", "moved_from_there_Å": 0.03, "spin_in_s,_p_and_d": {"r²SCAN": "0.002 0.001 0.001", "LAK": "0.001 0.001 0.001", "HSE06": "0.001 0.001 0.001"}, "isotropic_coupling_MHz": {"r²SCAN": 49.3, "LAK": 39.1, "HSE06": 39.8}, "principal_values_MHz": {"r²SCAN": [47.1, 48.0, 52.7], "LAK": [36.8, 37.6, 42.7], "HSE06": [37.8, 38.4, 43.3]}}], "ESR_pattern's_standard_deviation_mT": {"whole": {"r²SCAN": 108.6, "LAK": 111.0, "HSE06": 111.7}, "without_the_nucleus_that_adds_most": {"r²SCAN": 10.1, "LAK": 8.2, "HSE06": 7.9}}, "run_times": ["r²SCAN single point with spin, and hyperfine couplings, in VASP (167 atoms): 2,135 s on 16 vCPUs (AMD EPYC).", "LAK single point with spin, and hyperfine couplings, in VASP (167 atoms): 2,802 s on 16 vCPUs (AMD EPYC).", "HSE06 single point with spin, and hyperfine couplings, in VASP (167 atoms): 3,864 s on 32 vCPUs (AMD EPYC)."]}